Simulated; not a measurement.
{"formula": "TiCo4Rh", "space_group": "F-43m", "property": "orbital make-up of the electronic states", "method": {"name": "r²SCAN, with Löwdin's projections of the states", "program": "our DFT code", "known_error": "In our tests on 61 crystals, our DFT code and VASP agreed within 0.05 eV on a centre and 1 point on a share nine times in ten, but another choice of orbitals often changes a share by 10 to 60% of itself, and typically moves a centre by 0.1 eV, or by 0.3 for an early metal's d and 0.7 for a metal's p."}, "notes": ["Our DFT code projects the states on free atoms' orbitals, made orthogonal by Löwdin's method, and our own script averages over energy, so counts and shares are approximate.", "A shell's centre is the mean energy of the middle 80% of its filled states, over all its element's atoms, and its marks are the means around their 10% and 90% points. Its count includes its share of the bonds, so a formally empty shell has one too.", "Energies are from the Fermi level, and states are counted down to −12 eV, or −17 for Ti 3d. A shell may have gaps between its marks, so its centre is a mean and needn't be a level. Weight in a distant band can pull a mark far out, and the centre too.", "Densities of states are of both spins, and are converged to about 5%, except beside narrow peaks and in dips. Those at the Fermi level are averaged over about 0.1 eV, so beside a steep edge they take in its tail.", "The rest of the states lies in shells that aren't named, such as most elements' outer s, or in no orbital, as between the atoms. Most metals' empty p shells aren't projected on, so their neighbours' counts and shares take in part of that weight.", "The remaining notes are on the crystal's structure and ground state.", "r²SCAN puts the magnetic metals Cr, Fe and Co too low in energy beside many of their compounds, so one that has been made can seem unstable, most of all where that element is among its competing phases.", "r²SCAN can give a metal moments that are too large, or that the real one lacks, and can choose the wrong order."], "caution": "The crystal's structure or ground state is in some doubt; see the notes after the results.", "structure": {"cell": {"a": 6.633}, "sites": [["Ti", "4a", 0, 0, 0], ["Co", "16e", 0.6251, 0.6251, 0.6251], ["Rh", "4c", 0.25, 0.25, 0.25]], "relaxed_in": "r²SCAN", "starting_structure": "a calculated one from the Alexandria database"}, "values": {"filled_shells": {"Ti 3d": {"electrons_per_atom": 2.9, "centre_eV": -2.29, "lower_mark_eV": -5.0, "upper_mark_eV": -0.4}, "Co 3d": {"electrons_per_atom": 7.7, "centre_eV": -3.15, "lower_mark_eV": -5.1, "upper_mark_eV": -1.1}, "Rh 4d": {"electrons_per_atom": 8.4, "centre_eV": -2.93, "lower_mark_eV": -5.0, "upper_mark_eV": -1.0}}, "states_at_the_fermi_level_per_eV_per_atom": 0.7, "mean_states_per_eV_per_atom_in_ranges_from_the_fermi_level": {"−1.5 to 0 eV": 0.84, "−0.3 to 0 eV": 0.51, "0 to 0.3 eV": 1.35, "0 to 1.5 eV": 1.12}, "shares_at_the_fermi_level_percent": {"Co 3d": 61, "Ti 3d": 20, "Rh 4d": 9, "the rest": 10}, "states_at_the_fermi_level_per_eV_per_atom_of_its_element": {"Ti 3d": 0.84, "Co 3d": 0.64, "Rh 4d": 0.38}}, "ground_state": {"method": "r²SCAN", "program": "our DFT code", "energy_above_hull_meV_per_atom": 56, "magnetic_order": "ferrimagnetic"}, "notes_on_the_results": {"notes": ["Within 1.5 eV of the Fermi level the density of states, per eV and atom and averaged over about 0.1 eV, is highest (1.75) at +0.35 eV. It stays above half of that from +0.03 to +1.08 eV. Within 1.5 eV of the Fermi level it is lowest (0.48) at −0.10 eV.", "The remaining notes are on the crystal's structure and ground state.", "The ground state leaves out spin–orbit coupling, which is strong on Rh, and can change or remove the moments, and with them the order and any gap."]}, "run_times": {"this_property": ["Our DFT code, r²SCAN single point with density of states (6 atoms, 9×9×9 k-mesh, 17×17×17 k-mesh for the density of states, spin-polarised): 66 s on 4 vCPUs (AMD EPYC)."]}}